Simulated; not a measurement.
{"formula": "Cs2(UO2)2(SO4)3", "space_group": "P-42_1m", "property": "band gap", "method": {"name": "HSE06, without phonons or spin–orbit coupling, but for the values that name the coupling", "program": "dft", "known_error": ""}, "notes": ["The change that spin–orbit coupling makes to the gap is from HSE06 made self-consistent with it.", "HSE06's band edges weren't searched for again with the coupling, so its gap with that may really be narrower."], "caution": "The crystal's structure or ground state is in some doubt; see the notes after the results.", "values": {"band_gap_eV": 4.24, "gap_type": "direct", "valence_top_at": "Γ", "conduction_bottom_at": "Γ", "least_direct_gap_eV": 4.24, "band_gap_with_spin_orbit_eV": 4.0, "least_direct_gap_with_spin_orbit_eV": 4.0}, "structure": {"cell": {"a": 9.689, "c": 8.188}, "sites": [["Cs", "2a", 0, 0, 0], ["Cs", "2c", 0, 0.5, 0.135], ["U", "4e", 0.1941, 0.6941, 0.6373], ["S", "2b", 0, 0, 0.5], ["S", "4e", 0.3329, 0.8329, 0.2528], ["O", "4e", 0.1113, 0.6113, 0.4727], ["O", "4e", 0.2431, 0.7431, 0.1604], ["O", "4e", 0.2765, 0.7765, 0.8049], ["O", "4e", 0.3161, 0.8161, 0.432], ["O", "8f", 0.0188, 0.3055, 0.7889], ["O", "8f", 0.0827, 0.09, 0.3928]], "relaxed_in": "r²SCAN", "starting_structure": "a measured one from the Crystallography Open Database"}, "ground_state": {"method": "r²SCAN", "program": "dft", "energy_above_hull_meV_per_atom": 0, "band_gap_eV": 2.49, "band_gap_with_spin_orbit_eV": 2.24, "magnetic_order": "none"}, "notes_on_the_results": {"notes": ["The valence bands are as high at Z, to within 0.01 eV.", "The conduction bands are as low at X, to within 0.01 eV.", "A uranyl group also absorbs light from about 2.5 eV (Skrodzki et al., 2018, Sci. Rep. 8, 11629), by an excitation within the group, which a band gap leaves out.", "The remaining notes are on the crystal's structure and ground state.", "The ground state's band edges weren't searched for again with spin–orbit coupling, so its gap with that may be too wide."]}, "run_times": {"this_property": ["HSE06 single point with band energies, 2 runs (46 atoms): 3.0 min (8 k-points, bands at 1 k-point) and 8.3 min (3×3×3 k-mesh, bands at 5 k-points) on 32 vCPUs (AMD EPYC).", "HSE06+SOC single point with band energies (46 atoms, 8 k-points, bands at 1 k-point): 18 min on 32 vCPUs (Intel Xeon).", "Together these used 16 vCPU-hours."]}}